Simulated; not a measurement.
{"step": "CH2CCH2* → CH2CCH* + H*", "face": "ε-TaN(10-11)", "about": "Part of a network of reactions for the thermal atomic layer deposition of TaN on itself. The slab was cut from the crystal at rev-vdW-DF2's lattice (a = 5.210, c = 2.913 Å), and is 9.2 Å thick, with its lowest 58% of atoms held and N outermost. In rev-vdW-DF2 it had the lowest surface energy of 12 endings with the film's own formula, of 4 low-index faces that aren't polar, each in its smallest cell. In rev-vdW-DF2's tests of this slab with Cl, CO and an adatom, a finer k-mesh than the energies' moved an energy of adsorption by up to 0.02 eV (0.7%), a wider cell (where the site was the same) by 0.006 eV (0.3%), and more held layers by 0.03 eV (1.1%), where the percentages are of those energies' mean size. Vibrations are taken on a rigid slab, so by the reduced mass the stretch of a bond to one of its N, other than H's, can be a quarter or more too low. The film is taken to be this form of the crystal, though it may grow in another, or be amorphous.", "method": "Plane-wave PAW DFT in our DFT code. rev-vdW-DF2 made the structures and vibrations, from starts that learned potentials proposed, and r²SCAN+rVV10, optB88-vdW and RPBE are single points on those structures. optB88-vdW is close kin to rev-vdW-DF2, so their agreement shows little, and RPBE has no dispersion, so it binds large fragments too weakly. A star marks what is adsorbed. Each fragment is alone in its cell on a clean face, where a film that grows is crowded and rough. Energies are electronic, with no zero-point energy unless they say so. The slab is Ta48N48, with its lowest 56 atoms held, in a cell of 1.12 nm² by 25 Å, with a dipole correction. Its k-mesh is 2×2 shifted for structures and 3×3 shifted for energies, which are extrapolated from a Gaussian smearing of 0.2 eV. Each energy had a search for lower electronic states. rev-vdW-DF2's also tested for a magnet, and the other methods have spin only where it found one. Wavenumbers are with the slab held still, so by the reduced mass the stretch of a bond to one of its atoms is too low, by up to about half where that atom is much the lighter. Reactants and products are each at their lowest found, and apart, from runs that aren't among those timed here. Free molecules and solids were relaxed in rev-vdW-DF2 too, in cells and meshes of their own, and each method has one cutoff for them and the slab. Atoms count as bonded within 1.22 times the sum of their covalent radii plus 0.1 Å, and hollows of different stacking aren't told apart.", "search": "The learned potential PET-MAD began 18 scans and 40 guesses with the bonds half made, and refined the lowest, which it also tried at 24 other places. Another learned potential climbed from 32 copies of the lowest tops. DFT tried 2 of the lowest paths, and a lower one may exist. Moves between sites and conformers are taken to be faster than the step. One calculator jumped between all these structures, which is the likely cause of any warning on its trajectory's energy.", "known_errors": ["Against 15 barriers of small molecules on Ru, Rh, Ir and NiAl, derived from measurements (three are those of functionals that match molecular beams, one of them RPBE), the mean absolute error was 0.41 eV (46% of the mean size) in rev-vdW-DF2, 0.50 (55%) in r²SCAN+rVV10, 0.35 (39%) in optB88-vdW and 0.16 (18%) in RPBE. On average rev-vdW-DF2 put the 7 from the gas 0.56 eV (77%) too low, the 5 splittings on the surface 0.29 eV (31%) too low and the 3 recombinations 0.28 eV (22%) too high. In rev-vdW-DF2, 29 differences between them of over 0.2 eV (0.87 on average) were 58% off, and 86% had the right sign. So rev-vdW-DF2 missed our pass mark (0.2 eV and 25%, with differences under 50% off and 85% right in sign). RPBE met it. Trends between faces are barely tested. No measured case had a halogen, a precursor or a large ligand, or was on Mo or a silicide.", "A random 162 steps were searched again on PET-MAD alone, about three times as hard and from another seed. In rev-vdW-DF2 its top was over 0.1 eV lower (about 14% of a typical barrier) in 24, and that much higher in 11. Only 10 of the lower ones were converged saddles that lead to the products, and those were at most 0.5 eV lower.", "As a test of the program alone, VASP made r²SCAN+rVV10 single points on the same structures for 1099 steps of smaller fragments without spin. Its barriers differed from our DFT code's by a mean 0.004 eV (0.6% of their mean size), and by at most 0.03."], "outcome": "The top is a saddle that was converged on DFT's forces, with a negative curvature along its mode. DFT relaxations from its two sides gave the structures before and after it. Those could stop at 0.05 eV/Å, so either may be a shelf and no true minimum.", "top_above_the_reactants_eV": {"rev-vdW-DF2": 0.45, "r²SCAN+rVV10": 0.47, "optB88-vdW": 0.43, "RPBE": 0.46, "range": "0.04 eV, 9% of their mean size (0.04 eV without RPBE)"}, "top_above_the_free_molecule_eV": {"rev-vdW-DF2": -2.99, "r²SCAN+rVV10": -3.37, "optB88-vdW": -2.96, "RPBE": -1.87, "range": "1.50 eV, 54% of their mean size (0.41 eV without RPBE)", "signs": "agree"}, "reaction_energy_eV": {"rev-vdW-DF2": -0.77, "r²SCAN+rVV10": -0.81, "optB88-vdW": -0.8, "RPBE": -0.74, "range": "0.07 eV, 9% of their mean size (0.04 eV without RPBE)", "signs": "agree"}, "rates": {"about": "By transition-state theory, at kT/h over the highest in free energy of the top and the two sides, with no tunnelling, diffusion or count of equivalent paths. Where two fragments meet, a constant is per site, and is to be multiplied by both coverages. The adsorbate's atoms vibrate harmonically on a rigid slab, with imaginary modes and those under 50 cm⁻¹ raised to that, which understates the entropy of what is loosely bound.", "°C": [200, 300, 400], "forward": {"rev-vdW-DF2_zero_point_change_to_the_top_eV": -0.11, "rev-vdW-DF2_prefactor_over_the_top_at_300_°C_per_s": "9.2e+12", "log10_rate_constant_per_s": {"rev-vdW-DF2": [9.3, 10.0, 10.5], "r²SCAN+rVV10": [9.1, 9.8, 10.3], "optB88-vdW": [9.5, 10.2, 10.6], "RPBE": [9.2, 9.9, 10.4], "range": [0.4, 0.4, 0.3], "range_without_RPBE": [0.4, 0.4, 0.3]}}, "backward": {"rev-vdW-DF2_zero_point_change_to_the_top_eV": -0.04, "rev-vdW-DF2_prefactor_over_the_top_at_300_°C_per_s": "9.5e+12", "log10_rate_constant_per_s": {"rev-vdW-DF2": [0.2, 2.5, 4.1], "r²SCAN+rVV10": [-0.3, 2.0, 3.7], "optB88-vdW": [0.2, 2.5, 4.1], "RPBE": [0.5, 2.8, 4.3], "range": [0.8, 0.8, 0.6], "range_without_RPBE": [0.5, 0.5, 0.4]}}, "from_the_gas": {"about": "Of an ideal gas that is trapped at every collision, and then either leaves or takes this step, on 15 sites a nm².", "collisions_per_site_and_s_at_10_Pa": [13000.0, 12000.0, 11000.0], "log10_chance_per_collision": {"rev-vdW-DF2": [0.0, 0.0, 0.0], "r²SCAN+rVV10": [0.0, 0.0, 0.0], "optB88-vdW": [0.0, 0.0, 0.0], "RPBE": [0.0, 0.0, 0.0], "range": [0.0, 0.0, 0.0], "range_without_RPBE": [0.0, 0.0, 0.0]}}}, "in_rev-vdW-DF2": {"apart": {"CH2CCH2*": "C to 1 Ta; C to 3 Ta; C to 2 Ta; H to 1 Ta", "CH2CCH*": "C to 2 Ta; C to 3 Ta; C to 1 Ta", "H*": "H to 2 Ta"}, "along_the_path": {"before": {"eV_against_the_top_on_the_structures_mesh": -0.46, "parting_C5–H6_Å": 1.15, "bonded": "C to 1 Ta; C to 3 Ta; C to 2 Ta; H to 1 Ta"}, "top": {"eV_against_the_top_on_the_structures_mesh": 0.0, "parting_C5–H6_Å": 1.64, "bonded": "C to 1 Ta; C to 3 Ta; C to 2 Ta; H to 1 Ta"}, "after": {"eV_against_the_top_on_the_structures_mesh": -0.31, "parting_C5–H6_Å": 2.51, "bonded": "C to 1 Ta; C to 3 Ta; C to 2 Ta; H to 1 Ta"}}, "at_the_top": {"bonds_to_the_slab_Å": {"C1–Ta(s)": [2.24], "C4–Ta(s)": [2.21, 2.53, 2.61], "C5–Ta(s)": [2.23, 2.38], "H6–Ta(s)": [1.84]}, "own_bonds_Å": {"C1–H2": 1.1, "C1–H3": 1.1, "C1–C4": 1.48, "C4–C5": 1.43, "C5–H7": 1.1}, "bader_charge_e": -1.57, "bader_charges_e": {"C1": -0.34, "H2": 0.01, "H3": 0.02, "C4": -0.56, "C5": -0.5, "H6": -0.24, "H7": 0.04}, "work_function_eV": {"clean": 4.28, "with_it": 4.49}, "d_band_centre_of_the_bonded_atoms_when_clean_eV": 0.9, "largest_move_of_a_slab_atom_Å": 0.13, "wavenumbers_cm-1": "866i 226 251 314 346 423 501 586 643 698 868 927 960 1038 1164 1229 1385 1653 2954 2960 3021", "structure_Å": "C1 0.00 0.00 1.47; H2 0.72 -0.03 2.30; H3 -1.00 -0.32 1.79; C4 0.03 1.22 0.64; C5 0.91 2.33 0.83; H6 0.20 3.74 1.30; H7 1.56 2.31 1.72; Ta(s) 0.59 -0.99 -0.45; Ta(s) 1.87 1.51 -1.19; Ta(s) -1.59 1.51 -0.84; Ta(s) 0.58 4.13 -0.46"}}, "notes": ["No barrier was sought between the gas and its adsorbed state."], "run_times": ["a search for a fragment's poses with the learned potential PET-MAD (103 atoms): 626 s on 16 vCPUs (Intel Xeon).", "a search for a step's saddles with the learned potential PET-MAD (103 atoms): 645 s on 16 vCPUs (Intel Xeon).", "rev-vdW-DF2 search for a saddle and its ends in our DFT code, with the learned potential PET-MAD choosing the steps (103 atoms): 2,181 s on 16 vCPUs (Intel Xeon).", "rev-vdW-DF2 relaxation of a slab in our DFT code (96 atoms): 72 s on 16 vCPUs (AMD EPYC).", "rev-vdW-DF2 single point on a slab in our DFT code, with a search for lower electronic states, 3 runs (96 to 103 atoms): 51 to 1,028 s each on 16 vCPUs (AMD EPYC, Intel Xeon).", "r²SCAN+rVV10 single point on a slab in our DFT code, with a search for lower electronic states, 2 runs (96 to 103 atoms): 399 to 514 s each on 16 vCPUs (Intel Xeon).", "optB88-vdW single point on a slab in our DFT code, with a search for lower electronic states, 2 runs (96 to 103 atoms): 78 to 130 s each on 16 vCPUs (AMD EPYC).", "RPBE single point on a slab in our DFT code, with a search for lower electronic states, 2 runs (96 to 103 atoms): 153 to 294 s each on 16 vCPUs (Intel Xeon).", "searches for saddles and their ends with a learned potential, and not DFT (103 atoms): 19 s on one shared H100.", "rev-vdW-DF2 force constants of an adsorbate by finite differences in our DFT code, 2 runs (103 atoms): 466 to 1,607 s each on 16 vCPUs (AMD EPYC, Intel Xeon)."]}